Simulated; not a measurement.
{"series": "Sb adatoms on Si(111), with different endings", "what_changes": "the surface's ending", "about": "These values are gathered from the members' own records, and the series may have further members that aren't given here. A pair of members is compared in the methods that have both. The methods disagree on it if two put it in opposite orders, each by more than any stated margin, and it's otherwise too close to tell if one is within that margin. Signs are counted likewise. A percentage is null where the mean size is within the margin. Agreement between methods doesn't show that they're right.", "quantities": [{"quantity": "adsorption energy, in eV", "methods_and_checks": ["Plane-wave PAW in the DFT code. Sites and paths were searched on a learned potential that was corrected to each member's first method, and were converged in every semilocal one, while any hybrid's values are single points. An adsorption energy is from the clean slab and the free atom, and is negative where the atom binds. Against 26 measured adsorption energies of metal atoms, nearly all on metals, r²SCAN+rVV10's median error is 26% (0.53 eV; always guessing the measured median gives 15%), and it binds too strongly in 21. That misses our mark of 10%."], "members": [{"member": "Si(111), with one CH₃ on each top Si atom", "note": "Its own record lists a doubt, and the adatom is only metastable on the surface. The search's lowest site opens no bond of the surface's caps. A separate start, with the atom inside one of the surface's bonds to H, ended with one C–H bond open, 0.06 eV lower in r²SCAN+rVV10. So any barriers are those of a metastable adatom, and the barrier to that reaction wasn't calculated. Any adsorption energy in this series is that of the opened structure.", "r²SCAN+rVV10": -0.205, "rev-vdW-DF2": -0.338, "PBEsol": -0.412}, {"member": "Si(111), with one Cl on each top Si atom", "note": "Its own record lists a doubt, and the adatom is only metastable on the surface. A rearranged structure has an adsorption energy of -1.24 eV in r²SCAN+rVV10.", "r²SCAN+rVV10": -0.141, "rev-vdW-DF2": -0.164, "PBEsol": -0.062, "HSE06+D3(BJ)": -0.214}, {"member": "Si(111), with one F on each top Si atom", "note": "Its own record lists a doubt, and the adatom is only metastable on the surface. A rearranged structure has an adsorption energy of -0.87 eV in r²SCAN+rVV10.", "r²SCAN+rVV10": -0.118, "rev-vdW-DF2": -0.155, "PBEsol": -0.038, "HSE06+D3(BJ)": -0.185}, {"member": "Si(111), with one H on each top Si atom", "note": "Its own record lists a doubt. Its lowest site has opened a bond of the surface's caps.", "r²SCAN+rVV10": -1.489, "rev-vdW-DF2": -1.598, "PBEsol": -1.656, "HSE06+D3(BJ)": -1.655}], "agreement": {"margin": 0.02, "all methods": {"on_each_member's_sign": {"agree": 4, "disagree": 0}, "on_each_pair's_order": {"agree": 5, "disagree": 0, "too_close_to_tell": 1}}, "rev-vdW-DF2 against r²SCAN+rVV10": {"on_each_member's_sign": {"agree": 4, "disagree": 0}, "on_each_pair's_order": {"agree": 5, "disagree": 0, "too_close_to_tell": 1}, "mean_difference": -0.0755, "mean_absolute_difference_as_percent_of_the_mean_size": 15.5, "mean_absolute_difference_in_changes_between_members_as_percent_of_their_mean_size": 9.6}, "PBEsol against r²SCAN+rVV10": {"on_each_member's_sign": {"agree": 4, "disagree": 0}, "on_each_pair's_order": {"agree": 6, "disagree": 0}, "mean_difference": -0.0537, "mean_absolute_difference_as_percent_of_the_mean_size": 27.3, "mean_absolute_difference_in_changes_between_members_as_percent_of_their_mean_size": 26.5}, "HSE06+D3(BJ) against r²SCAN+rVV10": {"on_each_member's_sign": {"agree": 3, "disagree": 0}, "on_each_pair's_order": {"agree": 3, "disagree": 0}, "mean_difference": -0.102, "mean_absolute_difference_as_percent_of_the_mean_size": 17.5, "mean_absolute_difference_in_changes_between_members_as_percent_of_their_mean_size": 7.2}}}, {"quantity": "barrier for hopping, in the easiest direction, in eV", "methods_and_checks": ["Plane-wave PAW in the DFT code. Sites and paths were searched on a learned potential that was corrected to each member's first method, and were converged in every semilocal one, while any hybrid's values are single points. A barrier for hopping is the highest saddle on the lowest route that was found from the adatom's lowest site to a copy of it, less that site's energy. On flat faces, mostly of metals, r²SCAN+rVV10's barriers have a median error of 26% against 87 measurements, which misses our mark of 20%. Only 9 of them weren't on metals."], "members": [{"member": "Si(111), with one Cl on each top Si atom", "note": "Its own record lists a doubt, and the adatom is only metastable on the surface. A rearranged structure has an adsorption energy of -1.24 eV in r²SCAN+rVV10.", "r²SCAN+rVV10": 0.007, "rev-vdW-DF2": 0.008, "PBEsol": 0.007, "HSE06": 0.004}, {"member": "Si(111), with one F on each top Si atom", "note": "Its own record lists a doubt, and the adatom is only metastable on the surface. A rearranged structure has an adsorption energy of -0.87 eV in r²SCAN+rVV10.", "r²SCAN+rVV10": 0.011, "rev-vdW-DF2": 0.012, "PBEsol": 0.007}, {"member": "Si(111), with one H on each top Si atom", "note": "Its own record lists a doubt. Its lowest site has opened a bond of the surface's caps.", "rev-vdW-DF2": 1.507, "PBEsol": 1.19}], "agreement": {"margin": 0.02, "all methods": {"on_each_member's_sign": {"agree": 1, "disagree": 0, "too_close_to_tell": 2}, "on_each_pair's_order": {"agree": 2, "disagree": 0, "too_close_to_tell": 1}}, "PBEsol against rev-vdW-DF2": {"on_each_member's_sign": {"agree": 1, "disagree": 0, "too_close_to_tell": 2}, "on_each_pair's_order": {"agree": 2, "disagree": 0, "too_close_to_tell": 1}, "mean_difference": -0.108, "mean_absolute_difference_as_percent_of_the_mean_size": 21.2, "mean_absolute_difference_in_changes_between_members_as_percent_of_their_mean_size": 21.1}, "r²SCAN+rVV10 against rev-vdW-DF2": {"on_each_member's_sign": {"agree": 0, "disagree": 0, "too_close_to_tell": 2}, "on_each_pair's_order": {"agree": 0, "disagree": 0, "too_close_to_tell": 1}, "mean_difference": -0.001, "mean_absolute_difference_as_percent_of_the_mean_size": null, "mean_absolute_difference_in_changes_between_members_as_percent_of_their_mean_size": null}}}]}